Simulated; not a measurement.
{"formula": "C14H8Cl2N4", "space_group": "P2_1/c", "property": "band gap", "method": {"name": "HSE06, without phonons or spin–orbit coupling, but for the values that name the coupling", "program": "dft", "known_error": ""}, "notes": ["HSE06's band edges were sought on its k-mesh, at points where the ground state's bands lie at or near their edges, and where its own levels pointed to a narrower gap. So a place that symmetry doesn't fix is usually taken from those bands, and is only rough.", "Coordinates of k are in the reciprocal axes of the conventional cell."], "structure": {"cell": {"a": 3.673, "b": 13.864, "c": 12.055, "beta": 99.55}, "sites": [["C", "4e", 0.0336, 0.1952, 0.1003], ["C", "4e", 0.0426, 0.2394, 0.2042], ["C", "4e", 0.1649, 0.1019, 0.0937], ["C", "4e", 0.1769, 0.1889, 0.3015], ["C", "4e", 0.2906, 0.051, 0.1917], ["C", "4e", 0.295, 0.0931, 0.2975], ["C", "4e", 0.4095, 0.0423, 0.4043], ["H", "4e", 0.0573, 0.6875, 0.7918], ["H", "4e", 0.0778, 0.7342, 0.4757], ["H", "4e", 0.1723, 0.0685, 0.0131], ["H", "4e", 0.1841, 0.2219, 0.3833], ["N", "4e", 0.2857, 0.5479, 0.9152], ["N", "4e", 0.3783, 0.5911, 0.0126], ["Cl", "4e", 0.4597, 0.9354, 0.1787]], "relaxed_in": "r²SCAN+rVV10", "starting_structure": "a measured one from the Crystallography Open Database"}, "values": {"band_gap_eV": 2.95, "gap_type": "direct", "valence_top_at": "near k = (0, 0, 0.35)", "conduction_bottom_at": "near k = (0, 0, 0.35)", "least_direct_gap_eV": 2.95, "band_gap_with_spin_orbit_eV": 2.95}, "ground_state": {"method": "r²SCAN+rVV10", "program": "dft", "energy_above_hull_meV_per_atom": 416, "band_gap_eV": 1.71, "magnetic_order": "none"}, "notes_on_the_results": {"notes": ["The conduction bands are as low at the zone-boundary point k = (0, 0.5, 0.5), to within 0.01 eV.", "Spin–orbit coupling doesn't change the gap in r²SCAN on this structure, and so is taken not to change HSE06's.", "The remaining notes are on the crystal's structure and ground state.", "Its volume ends 6% smaller than in the measured structure from which it began. The calculation leaves out thermal and zero-point expansion."]}, "run_times": {"this_property": ["HSE06 single point with band energies (56 atoms, 20 k-points, bands at 9 k-points): 80 s on 32 vCPUs (Intel Xeon).", "r²SCAN single point, 2 runs (56 atoms): 8 s (16 k-points) and 12 s (72 k-points) on 16 vCPUs (AMD EPYC).", "r²SCAN single point with band energies, 2 runs (56 atoms, 16 k-points): 9 s (bands at 36 k-points) and 14 s (bands at 55 k-points) on 16 vCPUs (AMD EPYC).", "r²SCAN+SOC single point with band energies (56 atoms, 16 k-points, with a search for the band edges over many further k-points): 27 s on 16 vCPUs (AMD EPYC).", "Together these used 61 vCPU-minutes.", "Of these, the runs added for a study of the band edges with spin–orbit coupling (methods run: r²SCAN, r²SCAN+SOC) used 19 vCPU-minutes.", "A calculation may also rest on runs that weren't added for it."]}}